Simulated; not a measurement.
{"formula": "Ba3Au4", "space_group": "Cmcm", "property": "relaxed structure and formation energy", "method": {"name": "r²SCAN", "program": "our DFT code", "known_error": "On alloys and other crystals with few anions or none in our tests, it missed measured formation enthalpies by 0.05 eV per atom and volumes by 1.5% on average. Its competing phases and elements may have used any of our builds. Put on one zero, their energies agreed within 0.13 meV per atom in nine of ten, but about one magnetic run in fifty ended in another state."}, "notes": ["A learned potential took the relaxation's first steps, and DFT finished it. No distortion of lower symmetry was looked for, except any that an order of spins or orbitals brings, so the crystal may be unstable against one.", "The values with spin–orbit coupling rest on a further run, with no atom moved. All the others leave it out. In our tests on six compounds, our DFT code and VASP differed by 0.01 eV per atom on average in the coupling's effect on the formation energy.", "The hull is built from a list of measured and predicted phases of these elements, in the same method. Most of those were relaxed by a learned potential and then loosely by DFT, which in a few left the potential's cell as it was.", "In our tests the cohesive energies of 22 transition metals missed by 0.4 eV per atom on average, and a compound carries its elements' errors in proportion.", "The states at the Fermi level are averaged over about 0.1 eV.", "A label such as Ba1 counts that element's sites, in the structure's order.", "The formation energy is relative to bcc Ba and fcc Au."], "values": {"formation_energy_eV_per_atom": -0.761, "energy_above_hull_meV_per_atom": 40, "cohesive_energy_eV_per_atom": 3.59, "band_gap_eV": 0.0, "states_at_fermi_level_per_eV_per_atom": 0.62, "unenhanced_sommerfeld_coefficient_mJ_per_K2_per_mol_of_atoms": 1.45, "density_g_per_cm3": 9.27, "volume_Å3_per_atom": 30.72, "magnetic_order": "none", "formation_energy_with_spin_orbit_eV_per_atom": -0.743, "band_gap_with_spin_orbit_eV": 0.0, "states_at_fermi_level_with_spin_orbit_per_eV_per_atom": 0.6, "dimensions_of_bonding": 3, "is_polar": false, "nearest_neighbours_Å": {"Au–Au": 3.05, "Ba–Au": 3.3}, "neighbours": {"Ba1": "7 Au (1 at 3.34, 4 at 3.36 and 2 at 3.37 Å)", "Ba2": "8 Au at 3.30 to 3.44 Å", "Au1": "4 Au at 3.09 Å and 4 Ba at 3.40 Å", "Au2": "2 Au at 3.05 Å and 7 Ba (1 at 3.34, 2 at 3.37 and 4 at 3.44 Å)", "Au3": "3 Au (1 at 3.05 and 2 at 3.09 Å) and 6 Ba at 3.30 to 3.40 Å"}, "lowest_mixture_of_other_formulas": [{"formula": "Ba3Au5", "space_group": "Cmcm", "share_of_atoms": 0.571, "formation_energy_eV_per_atom": -0.81, "structure_is_by_analogy": true}, {"formula": "BaAu", "space_group": "Pnma", "share_of_atoms": 0.429, "formation_energy_eV_per_atom": -0.789, "structure_is_from": "the Materials Project"}], "energy_above_that_mixture_meV_per_atom": 40}, "structure": {"cell": {"a": 4.523, "b": 11.692, "c": 16.266}, "sites": [["Ba", "4c", 0, 0.0571, 0.25], ["Ba", "8f", 0, 0.3283, 0.0961], ["Au", "4a", 0, 0, 0], ["Au", "4c", 0, 0.7714, 0.25], ["Au", "8f", 0, 0.3887, 0.6021]], "relaxed_in": "r²SCAN", "before_relaxation": {"source": "a calculated one from the Alexandria database", "space_group": "Cmcm", "cell": {"a": 4.582, "b": 11.844, "c": 16.415}, "sites": [["Ba", "4c", 0, 0.0551, 0.25], ["Ba", "8f", 0, 0.3279, 0.0963], ["Au", "4a", 0, 0, 0], ["Au", "4c", 0, 0.7691, 0.25], ["Au", "8f", 0, 0.3887, 0.6023]]}}, "notes_on_the_results": {"notes": ["Another structure of this formula, one built by analogy with a form of Ba₃PdAu₃, in space group Immm, lies 38 meV per atom below the crystal. That structure has a formation energy of −0.799 eV per atom and 31.9 Å³ per atom, and is listed with 7 atoms in its primitive cell. On its own mesh of k-points, that structure's gap is zero in r²SCAN.", "No lower state came from starting with parallel or opposed spins."]}, "run_times": {"relaxation_and_ground_state": ["The learned potential PET-MAD, first guess at the structure, which DFT may not use (14 atoms): 7 s on 4 vCPUs (AMD EPYC).", "Our DFT code, r²SCAN single point, 2 runs (14 atoms): 31 s (96 k-points, light settings) and 55 s (24 k-points, spin-polarised) on 4 vCPUs (Intel Xeon).", "Our DFT code, r²SCAN single point, 9 runs: from 10 s (14 atoms, 96 k-points, spin-polarised, light settings) to 1.7 min (28 atoms, 48 k-points, spin-polarised, light settings) on 16 vCPUs (Intel Xeon), summing to 5.3 min.", "Our DFT code, r²SCAN relaxation (14 atoms, 120 k-points, 4 steps): 21 s on 16 vCPUs (Intel Xeon).", "Our DFT code, r²SCAN single point with band energies (14 atoms, 120 k-points, bands at 112 k-points): 37 s on 16 vCPUs (Intel Xeon).", "Our DFT code, r²SCAN single point with density of states (14 atoms, 54 k-points, 432-point k-mesh for the density of states): 22 s on 16 vCPUs (Intel Xeon).", "Our DFT code, r²SCAN+SOC single point with density of states (14 atoms, 54 k-points, 432-point k-mesh for the density of states): 93 s on 16 vCPUs (Intel Xeon).", "Together these used 2.3 vCPU-hours."]}}